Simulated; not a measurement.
{"series": "Liners between Ru(0001) and Rh(111)", "what_changes": "the liner, which is one sheet, a film of about 1 nm, or a few such films", "about": "These values are gathered from the members' own records, and the series may have further members that aren't given here. A pair of members is compared in the methods that have both. The methods disagree on it if two put it in opposite orders, each by more than any stated margin, and it's otherwise too close to tell if one is within that margin. Signs are counted likewise. A percentage is null where the mean size is within the margin. Agreement between methods doesn't show that they're right.", "quantities": [{"quantity": "the specific resistance at 300 K, in fΩ m²", "methods_and_checks": ["Landauer transmission at zero bias between perfect leads, by plane-wave DFT, with every method on one structure. The value is 1/G − (1/G₁ + 1/G₂)/2, where G₁ and G₂ are the ballistic conductances of the two leads alone. This method missed its lab check. On sharp joins of 27 pairs of elemental metals, the main method differed from the resistances measured in cold, mostly sputtered multilayers by a factor of 1.8 on average, with 16 too high, and several off by over threefold. A magnet counted by a quarter of the sum of its two spins' resistances. Without the 4 pairs that mix most in those samples the mean factor was 1.6. Where two pairs' measurements differ by over 75%, it ordered them rightly 83% of the time. Through a layer of h-BN it was many orders of magnitude under the one measurement, whose transferred sheet may not have been in clean contact. We found no usable measurement for a conducting liner, a residue or a compound's join."], "members": [{"member": "4 atomic planes of Ta(110)", "note": "11:9:11 cells of Ru:Ta:Rh, with their closest rows 5° apart and strains of up to 0.3%.", "r²SCAN": 1.68, "PBEsol": 1.6, "LAK": 1.72}, {"member": "4 atomic planes of Ti(0001)", "note": "16:13:16 cells of Ru:Ti:Rh, with their closest rows 14° apart and strains of up to 1.2%. Other forms, in r²SCAN: 2.09 (0.01 J/m² higher).", "r²SCAN": 2.11, "PBEsol": 1.88, "LAK": 2.35}, {"member": "7 atomic planes of N-terminated TiN(111)", "note": "9:7:9 cells of Ru:TiN:Rh, with their closest rows of metal atoms 19° apart and strains of up to 1.4%. Other forms, in r²SCAN: 2.09 (0.01 J/m² higher).", "r²SCAN": 2.11, "PBEsol": 1.94, "LAK": 2.23}, {"member": "one sheet of graphene", "note": "13:16:13 cells of Ru:C:Rh, with their closest rows (zigzag in the sheet) 14° apart and strains of up to 0.8%. The graphene is buckled or distorted, with its atoms 0.4 Å from its crystal's sites on average, and up to 0.5 Å. Other forms, in r²SCAN: 2.05 (0.01 J/m² higher).", "r²SCAN": 2.13, "PBEsol": 1.97, "LAK": 2.31}], "agreement": {"margin": 0.02, "all methods": {"on_each_member's_sign": {"agree": 4, "disagree": 0}, "on_each_pair's_order": {"agree": 3, "disagree": 2, "too_close_to_tell": 1}}, "PBEsol against r²SCAN": {"on_each_member's_sign": {"agree": 4, "disagree": 0}, "on_each_pair's_order": {"agree": 3, "disagree": 0, "too_close_to_tell": 3}, "mean_difference": -0.16, "mean_absolute_difference_as_percent_of_the_mean_size": 8.0, "mean_absolute_difference_in_changes_between_members_as_percent_of_their_mean_size": 34.1}, "LAK against r²SCAN": {"on_each_member's_sign": {"agree": 4, "disagree": 0}, "on_each_pair's_order": {"agree": 3, "disagree": 0, "too_close_to_tell": 3}, "mean_difference": 0.145, "mean_absolute_difference_as_percent_of_the_mean_size": 7.2, "mean_absolute_difference_in_changes_between_members_as_percent_of_their_mean_size": 48.9}}}, {"quantity": "the work of adhesion (the least, where several interfaces were parted), in J/m²", "methods_and_checks": ["Plane-wave DFT, at 0 K, with the other methods as single points. Works of adhesion missed our lab check, on 12 similar pairs, nearly all with Cu. Clean cells at 0 K differed from the measurements, most of which were made hot, by 99% of their size on average (10 too high)."], "members": [{"member": "4 atomic planes of Ta(110)", "note": "11:9:11 cells of Ru:Ta:Rh, with their closest rows 5° apart and strains of up to 0.3%.", "r²SCAN": 5.36, "PBEsol": 5.5, "RPBE": 4.6}, {"member": "4 atomic planes of Ti(0001)", "note": "16:13:16 cells of Ru:Ti:Rh, with their closest rows 14° apart and strains of up to 1.2%.", "r²SCAN": 4.99, "PBEsol": 5.29, "RPBE": 4.33}, {"member": "7 atomic planes of N-terminated TiN(111)", "note": "9:7:9 cells of Ru:TiN:Rh, with their closest rows of metal atoms 19° apart and strains of up to 1.4%.", "r²SCAN": 2.03, "PBEsol": 2.55, "RPBE": 1.26}, {"member": "one sheet of graphene", "note": "13:16:13 cells of Ru:C:Rh, with their closest rows (zigzag in the sheet) 14° apart and strains of up to 0.8%. The graphene is buckled or distorted, with its atoms 0.4 Å from its crystal's sites on average, and up to 0.5 Å.", "r²SCAN+rVV10": 1.35, "rev-vdW-DF2": 1.15, "vdW-DF-cx": 1.4}], "agreement": {"margin": 0.05, "all methods": {"on_each_member's_sign": {"agree": 4, "disagree": 0}, "on_each_pair's_order": {"agree": 3, "disagree": 0}}, "PBEsol against r²SCAN": {"on_each_member's_sign": {"agree": 3, "disagree": 0}, "on_each_pair's_order": {"agree": 3, "disagree": 0}, "mean_difference": 0.32, "mean_absolute_difference_as_percent_of_the_mean_size": 7.8, "mean_absolute_difference_in_changes_between_members_as_percent_of_their_mean_size": 11.4}, "RPBE against r²SCAN": {"on_each_member's_sign": {"agree": 3, "disagree": 0}, "on_each_pair's_order": {"agree": 3, "disagree": 0}, "mean_difference": -0.73, "mean_absolute_difference_as_percent_of_the_mean_size": 17.7, "mean_absolute_difference_in_changes_between_members_as_percent_of_their_mean_size": 3.3}}}]}